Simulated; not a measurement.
{"title": "Ga(C₂H₅)₃(g) + NH₂* → NH(Ga(C₂H₅)₂)* + C₂H₆(g), at a surface In atom on otherwise H-covered InN(0001)", "sort": "exchange with a surface group", "process": "epitaxy on InN from the vapour, or its doping, pretreatment or contamination", "equation": "Ga(C₂H₅)₃(g) + NH₂* → NH(Ga(C₂H₅)₂)* + C₂H₆(g)", "surface": "H-covered InN(0001): the face that ends in In. Three top atoms in four bear H, except at the reacting site. The site is two neighbouring top atoms (In and In), of which the first bears NH₂ and the second H. The step takes place at the first of those two atoms. In the equation, * marks a group on the surface.", "molecules": ["triethylgallium"], "series": [{"series": "exchange with a surface group, as the crystal changes (reaction: Ga(C₂H₅)₃(g) + NH₂* → NH(Ga(C₂H₅)₂)* + C₂H₆(g); face: (0001); cover of the other sites: H; other atom's group: H)", "what_changes": "the crystal", "here": "InN, at a surface In atom, with one top atom in four uncovered"}, {"series": "exchange with a surface group, as the reaction changes (crystal: InN; face: (0001); cover of the other sites: H; other atom's group: H; at a surface In atom, with one top atom in four uncovered)", "what_changes": "the reaction", "here": "Ga(C₂H₅)₃(g) + NH₂* → NH(Ga(C₂H₅)₂)* + C₂H₆(g)"}], "method": {"slab": "The slab has 8 atomic layers, and was built at the bulk's r²SCAN+rVV10 lattice constants. Its lowest two layers are held, as is the underside's ending of H on three dangling bonds in four and BF₃ on the fourth. The top's reconstruction and cover were chosen, and weren't tested against others. For this record DFT relaxed all but the 45 held atoms of the slab's 128 (In₄₈B₃N₄₉H₁₉F₉), in a periodic cell of 12.25 by 12.25 Å at 120° (1.30 nm²) that is 30 Å high.", "dft": "Plane-wave PAW DFT in our DFT code, with a cutoff of 570 eV (around which the plane waves fade out), a 2×2 mesh of k-points shifted from Γ by 0.5 and 0.5 of a step, Gaussian smearing of 0.02 eV and a dipole correction. Each gas is one molecule in a box, at the same cutoff. Structures were converged on r²SCAN+rVV10's own forces, to 0.03 eV/Å unless a doubt says otherwise, by our optimiser, in which a learned potential only chooses the next point. Each energy is then a single point with a search for lower electronic states, magnetic ones included. The values in HSE06-D3(BJ), rev-vdW-DF2 and RPBE are such single points on r²SCAN+rVV10's structures, and not those methods' own minima or saddles. RPBE has no dispersion term, so can put a state that dispersion binds, as it does a large adsorbed molecule, far too high.", "search": "Paths were searched with the potential PET-MAD (PET-MAD-S 1.6, learned from r²SCAN without spin), with D3(BJ) added. From 2 choices of reacting atoms it relaxed 112 poses with the bonds half made, tried to climb from 16 of them to saddles, and drove the bonds from 10 other starts, and found 17 paths, repeats included. 3 of the lowest paths were then tried in DFT. The record gives one that runs downhill from the gas if there is one, and otherwise the lowest, preferring those without side reactions. Each saddle has a negative curvature in DFT, and was followed down on both sides. A lower path, or another reaction altogether, may exist. Any barrier between the gas and the path's start wasn't searched for in DFT.", "zero_point_terms": "They are harmonic, from the vibrations of 19 atoms at and around the reacting bonds, with all the others held. Each is for r²SCAN+rVV10's own states, and needn't suit a method whose value is between others. None is given for a value whose free molecule isn't wholly among those atoms.", "warnings": "The optimiser's points go through the program's interface for dynamics, which can warn of a trajectory's energy whenever the search jumps to an unrelated structure. A real change of electronic state at a given structure shows against its single point, and is then listed as a doubt."}, "known_errors": ["This sort of step hasn't been checked against measurements. Where 17 of our saddles' energies from the gas were set against experiments, mostly for small molecules on silicon and metals, r²SCAN+rVV10 was off by 0.38 eV on average (70% of their mean size), and too low in 16. On the same structures the error was 0.30 eV (55%) in rev-vdW-DF2, 0.28 eV (51%) in RPBE.", "In 94 random steps of this kind, a second search with two to four times the tries found a path more than 0.1 eV lower, or one with no barrier, in 6, where barriers averaged 1.0 eV. Six slower ones hadn't ended, and neither search can find a mechanism that wasn't among its routes.", "On our structures, mostly of non-metals, VASP's single points repeated 133 of r²SCAN+rVV10's barriers to 0.008 eV on average (1% of their mean size), and 159 reaction energies to 0.012 eV (1%). A finer k-mesh moved such values by under 0.01 eV on average (under 1%), and by 0.17 eV at most.", "Energies are electronic ones, extrapolated to no smearing, with no zero-point, thermal or entropy terms and no spin–orbit coupling. They hold for this slab and coverage, and the slab's size wasn't varied for this case."], "doubts": ["Some of these results are doubtful; see the notes after them."], "reacting_bonds": {"site_and_mechanism": "the two bonds swap partners", "bonds_to_form": ["Ga129–N126", "C130–H128"], "bonds_to_break": ["Ga129–C130", "N126–H128"]}, "outcome": "One saddle was found on the path.", "values": [{"quantity": "barrier, for a later part of the step", "definition": "The energy of the saddle less that of the path's start.", "eV": {"r²SCAN+rVV10": 1.79, "HSE06-D3(BJ)": 1.9, "rev-vdW-DF2": 1.71, "RPBE": 1.78}, "agreement": "The slab's 3 methods with dispersion span 0.19 eV, or 11% of r²SCAN+rVV10's value.", "zero_point_term_to_add_eV": {"r²SCAN+rVV10": -0.18}}, {"quantity": "saddle's energy from the gas, for a later part of the step", "definition": "The energy of the saddle less that of the reactants apart. It's negative where the saddle lies below the gas's level.", "eV": {"r²SCAN+rVV10": -0.75, "HSE06-D3(BJ)": -0.87, "rev-vdW-DF2": -0.49, "RPBE": 0.86}, "agreement": "The slab's 3 methods with dispersion agree on the sign, and span 0.38 eV, or 51% of r²SCAN+rVV10's value. RPBE, without dispersion, has the opposite sign to r²SCAN+rVV10."}, {"quantity": "reverse barrier, for a part of the step", "definition": "The energy of the saddle less that of the path's end.", "eV": {"r²SCAN+rVV10": 0.78, "HSE06-D3(BJ)": 0.82, "rev-vdW-DF2": 0.74, "RPBE": 0.89}, "agreement": "The slab's 3 methods with dispersion span 0.08 eV, or 10% of r²SCAN+rVV10's value.", "zero_point_term_to_add_eV": {"r²SCAN+rVV10": -0.12}}, {"quantity": "reaction energy", "definition": "The energy of the products apart less that of the reactants apart. It's negative where the step releases energy. The surface after was relaxed from this path's end, and may not be in its lowest form.", "eV": {"r²SCAN+rVV10": -1.04, "HSE06-D3(BJ)": -1.15, "rev-vdW-DF2": -0.86, "RPBE": -0.2}, "agreement": "The slab's 3 methods with dispersion agree on the sign, and span 0.29 eV, or 28% of r²SCAN+rVV10's value. RPBE, without dispersion, has the same sign as r²SCAN+rVV10."}, {"quantity": "reaction energy to the lowest product found", "definition": "The same equation's energy, to the lowest product of a separate search over sites and conformers, which a learned potential proposed and DFT relaxed. No path to that product was calculated. This case's series take this value. In it N126 is bonded to H128, Ga129, In1 and In6; Ga129 is bonded to H119, N126, C137 and C144.", "eV": {"r²SCAN+rVV10": -1.44, "HSE06-D3(BJ)": -1.52, "rev-vdW-DF2": -1.27, "RPBE": -0.6}, "agreement": "The slab's 3 methods with dispersion agree on the sign, and span 0.25 eV, or 17% of r²SCAN+rVV10's value. RPBE, without dispersion, has the same sign as r²SCAN+rVV10."}, {"quantity": "reaction energy before anything leaves", "definition": "The energy of the path's end less that of the reactants apart.", "eV": {"r²SCAN+rVV10": -1.53, "HSE06-D3(BJ)": -1.68, "rev-vdW-DF2": -1.24, "RPBE": -0.03}, "agreement": "The slab's 3 methods with dispersion agree on the sign, and span 0.44 eV, or 29% of r²SCAN+rVV10's value."}, {"quantity": "desorption energy of what leaves", "definition": "The energy of the products apart less that of the path's end. It includes the surface's relaxation afterwards, and no barrier to it was searched for.", "eV": {"r²SCAN+rVV10": 0.49, "HSE06-D3(BJ)": 0.53, "rev-vdW-DF2": 0.38, "RPBE": -0.17}, "agreement": "The slab's 3 methods with dispersion agree on the sign, and span 0.15 eV, or 31% of r²SCAN+rVV10's value. RPBE, without dispersion, has the opposite sign to r²SCAN+rVV10.", "zero_point_term_to_add_eV": {"r²SCAN+rVV10": -0.04}}], "rate_constants": {"about": "log₁₀ of rates in s⁻¹ over one saddle at one site, by harmonic transition-state theory. Each takes its method's energies, and r²SCAN+rVV10's quantum vibrations of the atoms that the zero-point terms cover, with those under 50 cm⁻¹ raised to that. The spread is that of the methods with dispersion. It isn't the whole error, since tunnelling, other paths, anharmonic motion and the other atoms' entropy are left out. None is given where a barrier is too low for the theory, or from a molecule that the method binds by under 3kT. They haven't been checked against measurements, and aren't rates of growth or etching.", "tables": [{"of": "From the path's start over the saddle. The molecule can desorb instead, so this doesn't rank gases by how readily they react. That saddle is only a later part's, and an earlier one may lie higher.", "rates": [{"celsius": 400, "log10_per_second": {"r²SCAN+rVV10": 0.8, "HSE06-D3(BJ)": -0.1, "rev-vdW-DF2": 1.3, "RPBE": 0.8}, "spread_in_decades": 1.4}, {"celsius": 550, "log10_per_second": {"r²SCAN+rVV10": 3.0, "HSE06-D3(BJ)": 2.3, "rev-vdW-DF2": 3.5, "RPBE": 3.1}, "spread_in_decades": 1.2}, {"celsius": 700, "log10_per_second": {"r²SCAN+rVV10": 4.6, "HSE06-D3(BJ)": 4.0, "rev-vdW-DF2": 5.0, "RPBE": 4.6}, "spread_in_decades": 1.0}]}, {"of": "Backwards from the path's end over the saddle. The molecule can desorb instead, so this doesn't rank gases by how readily they react. That saddle is only a later part's, and an earlier one may lie higher.", "rates": [{"celsius": 400, "log10_per_second": {"r²SCAN+rVV10": 6.6, "HSE06-D3(BJ)": 6.4, "rev-vdW-DF2": 6.9, "RPBE": null}, "spread_in_decades": 0.5}, {"celsius": 550, "log10_per_second": {"r²SCAN+rVV10": 7.5, "HSE06-D3(BJ)": 7.3, "rev-vdW-DF2": 7.8, "RPBE": null}, "spread_in_decades": 0.5}, {"celsius": 700, "log10_per_second": {"r²SCAN+rVV10": 8.2, "HSE06-D3(BJ)": 8.0, "rev-vdW-DF2": 8.4, "RPBE": null}, "spread_in_decades": 0.4}]}]}, "states": {"about": "All of these are r²SCAN+rVV10's, unless a key names another method. An atom's number is its place in the cell, and a bonded neighbour is any atom within about 1.3 times the sum of the covalent radii, which at a saddle can be a mere contact. Energies count from the surface before the step, with any arriving gas far away. An imaginary wavenumber is from DFT's curvature along a direction that the optimiser's model gave, so its size is a lower limit. Stiff vibrations are the harmonic ones above 1300 cm⁻¹, of the atoms around the reacting bonds alone. A slab's gap and edges are those of the whole thin slab at its k-points, surface states and underside included, so they aren't the material's own. Those points omit Γ, so they can overstate even the slab's gap, and serve only to compare states. Where a molecule has no bound empty level, its LUMO is a state of its box. The dipole is the whole cell's, and is positive where its positive end is on top.", "in_order": [{"state": "the surface before the step", "is": "a minimum", "lengths_Å": {"N126–H128": 1.02}, "stiff_vibrations_per_cm": [1536, 3425, 3518], "bonded_neighbours_Å": {"N126": "H128 1.02, H127 1.02, In6 2.28, In1 2.28", "H128": "N126 1.02"}, "bader_charges_e": {"N126": -1.27, "H128": 0.39}, "gap_eV": {"r²SCAN+rVV10": 1.36, "HSE06-D3(BJ)": 1.98}, "band_edges_from_the_vacuum_eV": {"r²SCAN+rVV10": {"highest_filled": -6.23, "lowest_empty": -4.87}, "HSE06-D3(BJ)": {"highest_filled": -6.67, "lowest_empty": -4.68}}, "dipole_e_Å": 1.06}, {"state": "the arriving gas", "is": "a molecule of GaC₆H₁₅", "lengths_Å": {"Ga129–C130": 1.97}, "bonded_neighbours_Å": {"Ga129": "C130 1.97, C137 1.97, C144 1.97", "C130": "H135 1.10, H136 1.10, C131 1.53, Ga129 1.97"}, "bader_charges_e": {"Ga129": 1.27, "C130": -0.36}, "homo_lumo_gap_eV": {"r²SCAN+rVV10": 4.67, "HSE06-D3(BJ)": 5.41}}, {"state": "the path's start", "is": "a minimum", "energy_eV": -2.54, "lengths_Å": {"Ga129–N126": 1.99, "C130–H128": 2.87, "Ga129–C130": 5.38, "N126–H128": 1.02}, "bonded_neighbours_Å": {"N126": "H128 1.02, H127 1.02, Ga129 1.99, In6 2.22", "H128": "N126 1.02", "Ga129": "H121 1.75, C144 1.96, C137 2.00, N126 1.99", "C130": "H136 1.09, H135 1.10, C131 1.52, In1 2.21"}, "bader_charges_e": {"N126": -1.29, "H128": 0.39, "Ga129": 1.36, "C130": -0.33, "sum over the atoms from the gas": 0.21}, "gap_eV": {"r²SCAN+rVV10": 1.32, "HSE06-D3(BJ)": 1.91}, "dipole_e_Å": 1.39, "other_bonds_since_the_reactants": "In1–C130 and H121–Ga129 formed, and In1–N126 parted"}, {"state": "the saddle", "is": "a saddle", "energy_eV": -0.75, "lengths_Å": {"Ga129–N126": 1.94, "C130–H128": 1.34, "Ga129–C130": 4.25, "N126–H128": 1.48}, "angles_deg": {"C130–Ga129–N126": 31, "H128–N126–Ga129": 134, "Ga129–C130–H128": 29, "N126–H128–C130": 159}, "imaginary_wavenumber_per_cm": 1306, "bonded_neighbours_Å": {"N126": "H127 1.02, Ga129 1.94, In6 2.12", "H128": "C130 1.34", "Ga129": "H121 1.86, N126 1.94, C144 1.97, C137 2.04", "C130": "H135 1.10, H136 1.11, H128 1.34, C131 1.53, In1 2.47"}, "bader_charges_e": {"N126": -1.36, "H128": 0.34, "Ga129": 1.37, "C130": -0.38}, "gap_eV": {"r²SCAN+rVV10": 1.15, "HSE06-D3(BJ)": 1.76}, "dipole_e_Å": 1.26, "other_bonds_since_the_reactants": "In1–C130 and H121–Ga129 formed, and In1–N126 parted"}, {"state": "the path's end", "is": "a minimum", "energy_eV": -1.53, "lengths_Å": {"Ga129–N126": 1.85, "C130–H128": 1.1, "Ga129–C130": 5.21, "N126–H128": 2.95}, "bonded_neighbours_Å": {"N126": "H127 1.02, Ga129 1.85, In6 2.07", "H128": "C130 1.10", "Ga129": "N126 1.85, C144 1.97, C137 2.02", "C130": "H135 1.09, H136 1.10, H128 1.10, C131 1.52"}, "bader_charges_e": {"N126": -1.42, "H128": -0.04, "Ga129": 1.38, "C130": -0.01}, "gap_eV": {"r²SCAN+rVV10": 0.95, "HSE06-D3(BJ)": 1.65}, "dipole_e_Å": 1.17, "other_bonds_since_the_reactants": "In10–C137 formed, and In1–N126 parted"}, {"state": "the surface after the step", "is": "a minimum", "lengths_Å": {"Ga129–N126": 1.85}, "stiff_vibrations_per_cm": [1444, 1449, 2864, 2949, 3019, 3063, 3501], "bonded_neighbours_Å": {"N126": "H127 1.02, Ga129 1.85, In6 2.07", "Ga129": "N126 1.85, C144 1.96, C137 2.02"}, "bader_charges_e": {"N126": -1.43, "Ga129": 1.38}, "gap_eV": {"r²SCAN+rVV10": 0.87, "HSE06-D3(BJ)": 1.57}, "band_edges_from_the_vacuum_eV": {"r²SCAN+rVV10": {"highest_filled": -5.8, "lowest_empty": -4.93}, "HSE06-D3(BJ)": {"highest_filled": -6.36, "lowest_empty": -4.79}}, "dipole_e_Å": 1.01, "other_bonds_since_the_reactants": "In10–C137 formed, and In1–N126 parted"}, {"state": "the leaving gas", "is": "a molecule of C₂H₆", "lengths_Å": {"C130–H128": 1.09}, "bonded_neighbours_Å": {"H128": "C130 1.09", "C130": "H136 1.09, H128 1.09, H135 1.09, C131 1.52"}, "bader_charges_e": {"H128": -0.02, "C130": 0.06}, "homo_lumo_gap_eV": {"r²SCAN+rVV10": 8.37, "HSE06-D3(BJ)": 8.78}}]}, "structures": {"about": "Positions in Å of the reacting groups and the atoms that hold them, with the vacuum along +z. The slab is periodic in its plane, so two bonded atoms may be printed a cell apart. The minima and saddles are r²SCAN+rVV10's.", "the path's start": "In1 4.08 -0.02 17.44; In6 4.09 3.51 17.17; In10 4.06 7.11 16.95; H121 6.84 5.13 19.02; N126 4.36 3.61 19.37; H127 3.43 3.67 19.78; H128 4.72 2.71 19.67; Ga129 5.46 5.10 20.10; C130 4.35 -0.14 19.62; C131 3.20 0.27 20.54; H132 2.93 1.32 20.44; H133 2.30 -0.30 20.34; H134 3.47 0.11 21.59; H135 5.26 0.42 19.84; H136 4.60 -1.19 19.78; C137 4.39 6.74 19.72; C138 3.89 7.50 20.96; H139 3.30 8.37 20.69; H140 3.27 6.85 21.58; H141 4.74 7.84 21.56; H142 5.02 7.42 19.13; H143 3.50 6.41 19.15; C144 6.38 4.69 21.78; C145 7.55 5.63 22.05; H146 8.06 5.39 22.98; H147 8.29 5.58 21.25; H148 7.22 6.67 22.11; H149 5.65 4.74 22.59; H150 6.72 3.65 21.74", "the saddle": "In1 4.11 0.08 17.25; In6 4.06 3.50 17.17; In10 4.07 7.09 17.01; H121 6.76 4.83 19.00; N126 4.24 3.09 19.25; H127 3.30 3.22 19.63; H128 4.34 1.61 19.23; Ga129 5.29 4.49 20.08; C130 4.38 0.36 19.68; C131 3.26 0.36 20.73; H132 3.18 1.34 21.19; H133 2.29 0.12 20.28; H134 3.45 -0.37 21.51; H135 5.37 0.53 20.13; H136 4.50 -0.69 19.35; C137 4.36 6.28 19.75; C138 3.75 6.97 20.96; H139 3.28 7.92 20.71; H140 2.99 6.34 21.42; H141 4.52 7.17 21.71; H142 5.12 6.93 19.28; H143 3.55 6.02 19.04; C144 6.32 4.14 21.71; C145 7.42 5.16 21.97; H146 7.96 4.95 22.89; H147 8.16 5.16 21.16; H148 7.03 6.18 22.04; H149 5.60 4.13 22.55; H150 6.72 3.13 21.64", "the path's end": "In1 4.08 -0.01 16.95; In6 4.09 3.54 17.35; In10 4.07 7.10 17.01; H121 7.02 5.30 19.09; N126 4.49 3.55 19.39; H127 4.89 2.66 19.67; H128 3.54 0.76 19.26; Ga129 5.34 4.98 20.20; C130 4.01 -0.05 19.85; C131 3.27 -0.17 21.17; H132 3.30 0.78 21.71; H133 2.22 -0.43 21.01; H134 3.72 -0.94 21.79; H135 5.06 0.20 19.98; H136 3.96 -1.01 19.32; C137 4.38 6.68 19.68; C138 3.80 7.51 20.82; H139 3.25 8.39 20.47; H140 3.11 6.91 21.42; H141 4.60 7.86 21.48; H142 5.10 7.28 19.11; H143 3.54 6.28 19.07; C144 6.40 4.90 21.85; C145 7.41 6.04 21.98; H146 7.97 5.98 22.92; H147 8.15 6.01 21.17; H148 6.93 7.02 21.94; H149 5.69 4.92 22.69; H150 6.90 3.93 21.89"}, "notes_on_the_results": {"doubts": ["As relaxed, the surface differs from the surface as it was built and described: it has gained 1 In–N bond.", "Off the path, the search met a minimum at -1.85 eV in r²SCAN+rVV10, in which bonds have already changed (In10–C137 formed, and Ga129–C137 parted). So there may be an easier way, and no value counts from it.", "At the path's start Ga129–C130 parted already. No saddle was located for that, and one may lie higher."]}, "run_times": ["relaxations with the learned potential PET-MAD and D3(BJ) (128 atoms): 89 s on 8 vCPUs (Intel Xeon).", "search for the step's paths with the learned potential PET-MAD and D3(BJ) (150 atoms): 7,336 s on 16 vCPUs (AMD EPYC).", "r²SCAN+rVV10 relaxation in our DFT code, with the learned potential PET-MAD choosing the steps, 8 runs (128 to 150 atoms): 77 to 330 s each on 16 vCPUs (AMD EPYC, Intel Xeon).", "r²SCAN+rVV10 single point in our DFT code, with a search for lower electronic states, 11 runs (128 to 150 atoms): 181 to 580 s each on 16 vCPUs (AMD EPYC, Intel Xeon, Intel Xeon 6975P-C).", "r²SCAN+rVV10 relaxation of a molecule in our DFT code, with the learned potential PET-MAD choosing the steps, 2 runs (8 to 22 atoms): 37 to 243 s each on 8 vCPUs (Intel Xeon).", "r²SCAN+rVV10 single point of a molecule in our DFT code, with a search for lower electronic states, 2 runs (8 to 22 atoms): 31 to 58 s each on 8 vCPUs (AMD EPYC 9755, Intel Xeon).", "r²SCAN+rVV10 search for saddles and their ends in our DFT code, with the learned potential PET-MAD choosing the steps, 3 runs (150 atoms): 8,508 to 24,062 s each on 16 vCPUs (AMD EPYC, Intel Xeon).", "search for the lowest product with the learned potential PET-MAD and D3(BJ) (150 atoms): 453 s on 16 vCPUs (Intel Xeon).", "rev-vdW-DF2 single point in our DFT code, with a search for lower electronic states, 2 runs (128 to 142 atoms): 114 to 157 s each on 16 vCPUs (AMD EPYC).", "RPBE single point in our DFT code, with a search for lower electronic states, 2 runs (128 to 142 atoms): 132 to 192 s each on 16 vCPUs (AMD EPYC, Intel Xeon).", "HSE06-D3(BJ) single point in our DFT code, with a search for lower electronic states (142 atoms): 37 s on one H100.", "ωB97M-V single point in our DFT code, with a search for lower electronic states (142 atoms): 90 s on one H100.", "rev-vdW-DF2 single point of a molecule in our DFT code, with a search for lower electronic states, 2 runs (8 to 22 atoms): 29 to 54 s each on 8 vCPUs (AMD EPYC 9755, Intel Xeon).", "RPBE single point of a molecule in our DFT code, with a search for lower electronic states, 2 runs (8 to 22 atoms): 10 to 28 s each on 8 vCPUs (AMD EPYC 9755, Intel Xeon).", "HSE06-D3(BJ) single point of a molecule in our DFT code, with a search for lower electronic states (22 atoms): 69 s on 16 vCPUs (Intel Xeon).", "HSE06-D3(BJ) single point of a molecule in our DFT code, with a search for lower electronic states (8 atoms): 32 s on 8 vCPUs (Intel Xeon).", "HSE06-D3(BJ) single point in our DFT code, with a search for lower electronic states (128 atoms): 29 s on one H200.", "rev-vdW-DF2 single points on 4 structures in our DFT code, with a search for lower electronic states (150 atoms): 1,203 s on 16 vCPUs (Intel Xeon).", "RPBE single points on 4 structures in our DFT code, with a search for lower electronic states (150 atoms): 712 s on 16 vCPUs (AMD EPYC).", "HSE06-D3(BJ) single points on 4 structures in our DFT code, with a search for lower electronic states (150 atoms): 142 s on one H100.", "r²SCAN+rVV10 force constants by finite differences in our DFT code, 5 runs (128 to 150 atoms): 587 to 4,389 s each on 16 vCPUs (AMD EPYC, Intel Xeon).", "r²SCAN+rVV10 force constants by finite differences in our DFT code, 2 runs (8 to 22 atoms): 226 to 1,940 s each on 8 vCPUs (Intel Xeon)."]}